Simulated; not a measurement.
{"series": "Capture at the levels of Au_Si–Sb_Si in silicon", "what_changes": "the charge", "about": "These values are gathered from the members' own records, and the series may have further members that aren't given here. A pair of members is compared in the methods that have both. The methods disagree on it if two put it in opposite orders, each by more than any stated margin, and it's otherwise too close to tell if one is within that margin. Signs are counted likewise. A percentage is null where the mean size is within the margin. Agreement between methods doesn't show that they're right.", "quantities": [{"quantity": "the level above the valence band, in eV", "methods_and_checks": ["DFT, in supercells of 120 to 224 sites, with the screened hybrid HSE06, r²SCAN with 1/ε∞ of exact exchange (DD-r²SCAN), the middle-range hybrid HISS and plain r²SCAN. Each has its own band edges and its own curves, along the line between the two charges' minima. A small v is a vacancy. HSE06's levels passed their lab check, missing 55 measured ones, mostly in Si, Ge and GaN, by 0.13 eV on average (10% of the gap), while HISS's and r²SCAN's failed it. HSE06's differences within a host missed by 0.14 eV, nearly their own mean size, its only three in oxides were about 0.4 eV too shallow, and no gate oxide or silicon nitride was checked."], "members": [{"member": "(+1/0)", "note": "Its own record has further notes.", "HSE06": 0.29, "DD-r²SCAN": 0.26, "HISS": 0.37}, {"member": "(0/-1)", "note": "Its own record has further notes.", "HSE06": 0.76, "DD-r²SCAN": 0.77, "HISS": 0.96, "r²SCAN": 0.58}]}, {"quantity": "the mean of the two charges' relaxation energies, in eV", "methods_and_checks": ["DFT, in supercells of 120 to 224 sites, with the screened hybrid HSE06, r²SCAN with 1/ε∞ of exact exchange (DD-r²SCAN), the middle-range hybrid HISS and plain r²SCAN. Each has its own band edges and its own curves, along the line between the two charges' minima. A small v is a vacancy. These missed their lab check: 20 in HSE06, mostly in GaN, were too large by 0.17 eV on average (53% of their mean), as an offset and not a factor, though changes within a host were good to 28%."], "members": [{"member": "(+1/0)", "note": "Its own record has further notes.", "HSE06": 0.12, "HISS": 0.13, "r²SCAN": 0.07}, {"member": "(0/-1)", "note": "Its own record has further notes. r²SCAN's rests on an extended curve.", "HSE06": 0.16, "HISS": 0.17, "r²SCAN": 0.13}]}, {"quantity": "the classical barrier to capturing an electron, in eV, where the level is in the gap and the curves give one under 2.5", "methods_and_checks": ["DFT, in supercells of 120 to 224 sites, with the screened hybrid HSE06, r²SCAN with 1/ε∞ of exact exchange (DD-r²SCAN), the middle-range hybrid HISS and plain r²SCAN. Each has its own band edges and its own curves, along the line between the two charges' minima. A small v is a vacancy. These missed their lab check: half of 16 in HSE06 were 0.12 to 2.3 eV where the measured activation energy is under 0.09, so a high one doesn't show that the real capture is slow."], "members": [{"member": "(+1/0)", "note": "Its own record has further notes. DD-r²SCAN's, HISS's and r²SCAN's rest on an extended curve."}, {"member": "(0/-1)", "note": "Its own record has further notes. HSE06's, DD-r²SCAN's, HISS's and r²SCAN's rest on an extended curve.", "HSE06": 0.09, "r²SCAN": 0.01}]}, {"quantity": "the classical barrier to capturing a hole, in eV, where the level is in the gap and the curves give one under 2.5", "methods_and_checks": ["DFT, in supercells of 120 to 224 sites, with the screened hybrid HSE06, r²SCAN with 1/ε∞ of exact exchange (DD-r²SCAN), the middle-range hybrid HISS and plain r²SCAN. Each has its own band edges and its own curves, along the line between the two charges' minima. A small v is a vacancy. These missed their lab check: half of 16 in HSE06 were 0.12 to 2.3 eV where the measured activation energy is under 0.09, so a high one doesn't show that the real capture is slow."], "members": [{"member": "(+1/0)", "note": "Its own record has further notes. HSE06's, DD-r²SCAN's, HISS's and r²SCAN's rest on an extended curve.", "HSE06": 0.09, "DD-r²SCAN": 0.09, "r²SCAN": 0.05}, {"member": "(0/-1)", "note": "Its own record has further notes. HSE06's, DD-r²SCAN's, HISS's and r²SCAN's rest on an extended curve."}]}]}